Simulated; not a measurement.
{"formula": "Cu2CdIn2Se5", "space_group": "Cm", "property": "Seebeck coefficient against doping and temperature", "of": {"carriers": "holes"}, "method": {"name": "Boltzmann equation at a constant relaxation time, on HSE06's bands with spin–orbit coupling, as our own script fitted them to its levels and r²SCAN's", "program": "The DFT code and BoltzTraP2 26.3.1", "known_error": "In our tests on five undoped semimetals at 300 K, it had the wrong sign in two, and missed the measured coefficients by 8 to 79 μV/K, while it gave another, Fe₂VAl, a false gap of about 1 eV. In later tests with the DFT code on ScAs and WSi₂, whose bands overlap by over 1 eV, it had the right signs, and missed their small coefficients by up to 7 μV/K. In our tests on 16 doped crystals with gaps under 1 eV in r²SCAN, it missed 66 measured coefficients by 20 μV/K in the median, and nine in ten by under 70."}, "notes": ["BoltzTraP2 interpolated the bands from 284 k-points that symmetry leaves distinct, and misses further points near the edges by about 2 meV.", "The undoped values hang on the gap, and the coefficient above all on the assumption that electrons and holes have the same relaxation time. At 300 and 600 K they hold only for a perfect crystal, since a real one's defects can outnumber so few carriers. At 300 K the coefficient can be tens of μV/K off, since the sums count no state over 18 kT from the Fermi level.", "Each mass is that of one parabolic band with as many holes and the same conductivity or Seebeck coefficient. Those are of the holes alone, and count the undoped crystal's own among them.", "While one sign of carrier conducts, the coefficient depends on how the relaxation time changes with energy, and not on its length. The second set of values has scattering in proportion to the density of states, which in doped crystals missed measurements by more, nearly always falling short, and sometimes had the wrong sign.", "The highest power factor is sought among the dopings of 10¹⁷ to 10²¹ per cm³ that give the coefficient the carriers' own sign, and leave the Fermi level within 0.5 eV of the gap.", "Doping only moves the Fermi level in the static crystal's bands, which is crude at 10²¹ per cm³. Phonon drag and polarons are left out, and whether the crystal can be so doped or so heated isn't calculated.", "The remaining notes are on the crystal's structure and ground state.", "r²SCAN+rVV10 puts Cu's and Ag's filled d levels too high, so such a compound's gap is typically 0.6 to 1.1 eV too narrow, and can close."], "caution": "Some of these results are doubtful; see the notes after them.", "structure": {"cell": {"a": 21.541, "b": 4.139, "c": 5.826, "beta": 105.61}, "sites": [["Cu", "2a", 0, 0, 0], ["Cu", "2a", 0.1914, 0, 0.1984], ["Cd", "2a", 0.4007, 0, 0.417], ["In", "2a", 0.5951, 0, 0.6087], ["In", "2a", 0.7939, 0, 0.8169], ["Se", "2a", 0.0953, 0, 0.3332], ["Se", "2a", 0.288, 0, 0.5324], ["Se", "2a", 0.4988, 0, 0.7927], ["Se", "2a", 0.6948, 0, 0.9895], ["Se", "2a", 0.9031, 0, 0.1385]], "relaxed_in": "r²SCAN+rVV10", "starting_structure": "a calculated one, made by putting other elements into a structure from the Materials Project or the Crystallography Open Database and relaxing it with the learned potential PET-OMat"}, "values": {"net_doping_per_cm3": [1e+18, 1e+19, 1e+20, 1e+21], "seebeck_coefficient_microvolt_per_K": {"300 K": [482, 288, 110, 37], "600 K": [555, 373, 186, 72], "900 K": [4, 412, 243, 103]}, "seebeck_coefficient_with_scattering_by_density_of_states_microvolt_per_K": {"300 K": [390, 209, 77, 3], "600 K": [136, 305, 131, 14], "900 K": [-354, -31, 168, 31]}, "seebeck_coefficient_by_axis_microvolt_per_K": {"best conducting": {"300 K": [477, 283, 104, 28], "600 K": [552, 362, 172, 62], "900 K": [191, 408, 227, 96]}, "second": {"300 K": [500, 305, 125, 42], "600 K": [567, 392, 203, 73], "900 K": [-58, 420, 256, 98]}, "third": {"300 K": [478, 289, 165, 68], "600 K": [521, 479, 302, 114], "900 K": [-324, 417, 351, 149]}}, "conductivity_over_relaxation_time_1e18_per_ohm_m_s": {"300 K": [0.054, 0.52, 4.5, 26], "600 K": [0.043, 0.42, 3.8, 25], "900 K": [0.1, 0.36, 3.3, 24]}, "conductivity_over_relaxation_time_by_axis_1e18_per_ohm_m_s": {"best conducting": {"300 K": [0.12, 1.2, 9.8, 42], "600 K": [0.091, 0.89, 7.9, 42], "900 K": [0.14, 0.71, 6.5, 40]}, "second": {"300 K": [0.035, 0.35, 3.3, 26], "600 K": [0.033, 0.32, 3.1, 25], "900 K": [0.1, 0.3, 2.8, 23]}, "third": {"300 K": [0.0033, 0.031, 0.26, 9.5], "600 K": [0.0043, 0.039, 0.43, 9.4], "900 K": [0.063, 0.063, 0.6, 9.0]}}, "undoped_seebeck_coefficient_microvolt_per_K": {"300 K": -688, "600 K": -353, "900 K": -244}, "undoped_seebeck_coefficient_with_scattering_by_density_of_states_microvolt_per_K": {"300 K": -957, "600 K": -463, "900 K": -302}, "undoped_seebeck_coefficient_by_axis_microvolt_per_K": {"best conducting": {"300 K": -346, "600 K": -182, "900 K": -131}, "second": {"300 K": -819, "600 K": -401, "900 K": -270}, "third": {"300 K": -1000, "600 K": -520, "900 K": -358}}, "undoped_conductivity_over_relaxation_time_1e18_per_ohm_m_s": {"300 K": 1.7e-05, "600 K": 0.013, "900 K": 0.15}, "undoped_conductivity_over_relaxation_time_by_axis_1e18_per_ohm_m_s": {"best conducting": {"300 K": 1.9e-05, "600 K": 0.014, "900 K": 0.16}, "second": {"300 K": 1.9e-05, "600 K": 0.014, "900 K": 0.16}, "third": {"300 K": 1.3e-05, "600 K": 0.011, "900 K": 0.13}}, "undoped_carriers_of_each_sign_per_cm3": {"300 K": 44000000000000.0, "600 K": 4.1e+16, "900 K": 5.5e+17}, "fermi_level_below_the_valence_band_top_eV": {"300 K": [-0.07, -0.01, 0.07, 0.31], "600 K": [-0.22, -0.1, 0.04, 0.29], "900 K": [-0.37, -0.2, -0.01, 0.27]}, "conductivity_mass_in_electron_masses": {"300 K": [0.52, 0.54, 0.63, 1.1], "600 K": [0.67, 0.68, 0.74, 1.1], "900 K": [0.8, 0.81, 0.85, 1.2]}, "seebeck_mass_in_electron_masses": {"300 K": [0.91, 0.92, 0.87, 1.2], "600 K": [0.91, 0.91, 0.91, 1.2], "900 K": [0.97, 0.97, 1.0, 1.2]}, "highest_power_factor_over_relaxation_time_1e10_W_per_m_K2_s": {"300 K": 6.2, "600 K": 13, "900 K": 26}, "doping_at_that_power_factor_per_cm3": {"300 K": 5e+19, "600 K": 2e+20, "900 K": 9e+20}, "seebeck_coefficient_at_that_power_factor_microvolt_per_K": {"300 K": 166, "600 K": 153, "900 K": 110}, "gap_of_these_bands_eV": 0.58}, "ground_state": {"method": "r²SCAN+rVV10", "program": "dft", "energy_above_hull_meV_per_atom": 11, "magnetic_order": "none"}, "notes_on_the_results": {"notes": ["The bands are r²SCAN's, corrected by a fit to HSE06's own levels at 48 k-points. Near the edges the fit misses a point that is left out of it by about 16 meV, on average.", "The bands have a gap of 0.58 eV, against next to no gap or overlap in r²SCAN with spin–orbit coupling. HSE06 was made self-consistent on a thin k-mesh, which can widen a narrow gap by about 0.05 eV.", "Within 0.3 eV of their top, the valence bands have maxima at Γ (one valley). Near the valence band's top the fit misses one of HSE06's own levels by 55 meV, so a valley there may be only the fit's, and the holes' masses and coefficients may be well off.", "If the real crystal has a gap, even HSE06 may leave it too narrow or closed, since the structure was relaxed without one, which can move the bonds that set it.", "The undoped crystal's own electrons and holes change the coefficient by 10 μV/K or more up to 10¹⁸ per cm³ at 600 K and up to 10¹⁹ at 900 K, and the second set's often at heavier doping and lower temperature too. Those values hang on the gap, and on giving electrons and holes the same relaxation time.", "The values without an axis are for grains of all orientations side by side. In so low a symmetry the axes are the conductivity's principal ones, which are found anew at each doping and temperature. It can conduct under 5% as well along the third as it does at best, so the coefficient there is of little use, and a few carriers of the other sign can set it."]}, "run_times": {"this_property": ["r²SCAN single point (10 atoms, 40 k-points): 14 s on 4 vCPUs (AMD EPYC).", "r²SCAN single point (10 atoms, 405 k-points): 22 s on 16 vCPUs (AMD EPYC).", "r²SCAN single point with band energies (10 atoms, 192 k-points, bands at 283 k-points): 30 s on 16 vCPUs (AMD EPYC).", "r²SCAN single point with band energies (10 atoms, 192 k-points, bands at 16 k-points): 45 s on 4 vCPUs (AMD EPYC).", "r²SCAN+SOC single point with band energies, 9 runs (10 atoms, 200 k-points): from 49 s (bands at 7 k-points) to 96 s (bands at 73 k-points) on 16 vCPUs (AMD EPYC), summing to 11 min.", "Gaussian-process model of a hybrid's correction to the bands, 4 runs: 3 to 4 s each on 4 vCPUs (AMD EPYC), summing to 14 s.", "HSE06+SOC single point with band energies, 3 runs (10 atoms, 15 k-points, light settings): from 4.8 min (bands at 12 k-points) to 7.6 min (bands at 18 k-points) on 16 vCPUs (AMD EPYC), summing to 18 min.", "BoltzTraP2, band interpolation and Boltzmann transport (10 atoms, 12 bands, 284 irreducible k-points): 21 s on 4 vCPUs (AMD EPYC).", "BoltzTraP2, band interpolation and search for valleys (10 atoms, 12 bands, 284 irreducible k-points): 19 s on 4 vCPUs (AMD EPYC).", "Together these used 8.1 vCPU-hours."]}}